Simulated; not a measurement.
{"formula": "Na2BaSnTe4", "space_group": "I-42m", "property": "band gap", "method": {"name": "HSE06, without phonons or spin–orbit coupling, but for the values that name the coupling", "program": "dft", "known_error": "In our tests on 150 semiconductors to which it gave 1 to 4 eV, HSE06 missed the measured gap by 0.3 eV on average, and was up to about 1 eV too narrow in ionic ones."}, "notes": ["The change that spin–orbit coupling makes to the gap is from HSE06 made self-consistent with it.", "Coordinates of k are in the reciprocal axes of the conventional cell."], "structure": {"cell": {"a": 7.946, "c": 8.451}, "sites": [["Na", "4c", 0, 0.5, 0], ["Ba", "2a", 0, 0, 0], ["Sn", "2b", 0, 0, 0.5], ["Te", "8i", 0.205, 0.205, 0.3189]], "relaxed_in": "r²SCAN+rVV10", "starting_structure": "a calculated one, made by putting other elements into a structure from the Materials Project or the Crystallography Open Database and relaxing it with the learned potential PET-OMat"}, "values": {"band_gap_eV": 1.13, "gap_type": "direct", "valence_top_at": "zone-boundary point k = (0, 0, 1)", "conduction_bottom_at": "zone-boundary point k = (0, 0, 1)", "least_direct_gap_eV": 1.13, "band_gap_with_spin_orbit_eV": 1.13, "least_direct_gap_with_spin_orbit_eV": 1.13}, "ground_state": {"method": "r²SCAN+rVV10", "program": "dft", "energy_above_hull_meV_per_atom": 0, "band_gap_eV": 0.74, "band_gap_with_spin_orbit_eV": 0.75, "magnetic_order": "none"}, "run_times": {"this_property": ["HSE06 single point, 2 runs (8 atoms): 11 s (16 k-points) and 17 s (4×4×4 k-mesh) on 16 vCPUs (Intel Xeon).", "HSE06+SOC single point (8 atoms, 16 k-points): 62 s on 16 vCPUs (Intel Xeon).", "Together these used 24 vCPU-minutes."]}}